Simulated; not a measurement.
{"formula": "AuRuTe4", "space_group": "P2/m", "property": "Bader charges", "method": {"name": "r²SCAN+rVV10, with Bader's analysis of the density", "program": "our DFT code", "known_error": "In our tests on over 100 crystals, our DFT code's and VASP's mean charges of an element differed by 0.01 e in the median, and by about 0.3 e at most, in perchlorates, where our DFT code's match a calculation with all the electrons."}, "notes": ["Sites are numbered by element in the order of the structure's list, and are given only where an element's atoms differ by 0.05 e or more.", "A Bader charge is not an oxidation state: in a salt it's usually smaller, and in an alloy it also counts how the atoms share the space.", "Our own script averages the atoms' charges, and gives any maximum of the density on a bond between two like atoms of a non-metal or metalloid to those atoms.", "Electrons between the atoms, as in an electride, count as an atom's unless the density has a maximum there.", "The values leave out spin–orbit coupling."], "structure": {"cell": {"a": 5.333, "b": 4.032, "c": 7.322, "beta": 90.88}, "sites": [["Au", "1a", 0, 0, 0], ["Ru", "1f", 0, 0.5, 0.5], ["Te", "2m", 0.2866, 0, 0.6151], ["Te", "2n", 0.2295, 0.5, 0.181]], "relaxed_in": "r²SCAN+rVV10", "starting_structure": "a calculated one, made by putting other elements into a structure from the Materials Project or the Crystallography Open Database and relaxing it with the learned potential PET-OMat"}, "values": {"mean_charges_e": {"Au": -0.28, "Ru": -0.04, "Te": 0.08}, "charges_of_unlike_sites_e": {"Te1": 0.03, "Te2": 0.13}, "mean_basin_volumes_Å3": {"Au": 23.9, "Ru": 17.8, "Te": 28.9}}, "ground_state": {"method": "r²SCAN+rVV10", "program": "our DFT code", "energy_above_hull_meV_per_atom": 67, "magnetic_order": "none"}, "run_times": {"this_property": ["Our DFT code, r²SCAN+rVV10 single point with Bader charges (6 atoms, 540 k-points): 11 s on 16 vCPUs (AMD EPYC)."]}}